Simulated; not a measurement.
{"title": "First ligand exchange, on β-Si₃N₄(0001) with 6.0 NH₂ and 6.0 NH per nm²: BMe₃ binds at N–H and loses Me as CH₄", "sort": "first ligand exchange", "process": "Steps of this sort occur in a precursor's half-cycle of atomic layer deposition. These molecules and this surface are one of many combinations that were calculated for comparison, and need not be a working process.", "equation": "N–H* + BMe₃ → N–BMe₂* + CH₄", "notation": "A star marks what is bound to the surface. Me is methyl.", "surface": "β-Si₃N₄(0001) with 6.0 NH₂ and 6.0 NH per nm²", "molecules": ["BMe₃, trimethylborane", "CH₄, methane"], "series": [{"series": "on several surfaces: BMe₃ binds at X–H and loses Me as CH₄", "what_changes": "the surface", "here": "β-Si₃N₄(0001) with 6.0 NH₂ and 6.0 NH per nm²"}, {"series": "on β-Si₃N₄(0001) with 6.0 NH₂ and 6.0 NH per nm²: MMe₃ binds at N–H and loses Me as CH₄", "what_changes": "the central atom M", "here": "B"}, {"series": "on β-Si₃N₄(0001) with 6.0 NH₂ and 6.0 NH per nm²: BL₃ binds at N–H and loses L as HL", "what_changes": "the ligand L", "here": "Me"}], "method": {"slab": "The slab was cut from the bulk crystal, with five atomic planes. Its lowest layers are held at the bulk's places, and their cut bonds are capped with H. Its top was annealed with the learned potential PET-MAD-S 1.6, and r²SCAN+rVV10 then chose among several forms. The cell has r²SCAN+rVV10's own lattice constants. The crystal's own narrow channels run straight through the slab, to its held back. For this record DFT relaxed all but the 60 held atoms of the slab's 159 (Si₄₅N₆₉H₄₅), in a periodic cell of 13.16 by 13.16 Å at 120° (1.50 nm²) that is 27.5 Å high. Any DFT that went into making the slab beforehand, as for its lattice constants, was done in our DFT code, another plane-wave PAW code.", "dft": "Plane-wave PAW DFT in VASP 6.6.1, with a cutoff of 500 eV, the Γ point alone, Gaussian smearing of 0.01 eV and a dipole correction. Each gas is one molecule in a box, at the same cutoff. The PAW datasets are VASP's B_GW, C_GW_new, H_GW, N_GW_new and Si, whose projectors are applied in real space on slabs. Structures were converged on r²SCAN+rVV10's own forces, to 0.03 eV/Å unless a doubt says otherwise, by our optimiser, in which a learned potential only chooses the next point. Each energy is then a single point from a fresh start, with its total moment held at a whole number. Where a closed shell on a slab had orbitals that polarise easily, or a narrow gap, a start with opposed moments was tried too, and a triplet if that won, if the gap was narrow or, in r²SCAN+rVV10, if one atom had filled and empty levels close together. A molecule with a small gap was tried at other total moments. Other methods began from r²SCAN+rVV10's moments, and on a slab kept an open shell's total. The lowest state is given, and that search can miss a lower one. The values in HSE06-D3(BJ), rev-vdW-DF2 and RPBE are such single points on r²SCAN+rVV10's structures, and not those methods' own minima or saddles. RPBE has no dispersion term, so can put a state that dispersion binds, as it does a large adsorbed molecule, far too high. Short launches in RPBE start each run, seed its spins, and print the charges of r²SCAN+rVV10's orbitals, which they then hold still. Their energies and forces, of which VASP can warn, aren't used.", "search": "Paths were searched with the potential PET-MAD (PET-MAD-S 1.6, learned from r²SCAN without spin), with D3(BJ) added. From 8 choices of reacting atoms it relaxed 205 poses with the bonds half made, tried to climb from 24 of them to saddles, and drove the bonds from 20 other starts, and found 37 paths, repeats included. The choices were of these sorts: at an NH₂ bonded to one Si, with that group's own hydrogen; at an NH bonded to two Si, with that group's own hydrogen; at an NH₂ bonded to one Si, with the proton of a neighbour, an NH bonded to two Si; at an NH bonded to two Si, with the proton of a neighbour, an NH₂ bonded to one Si. A second learned potential made 139 further searches for saddles and relaxed 200 poses of the adsorbed gas. 3 of the lowest paths were then tried in DFT. The record gives one that runs downhill from the gas if there is one, and otherwise the lowest, preferring those without side reactions. Each saddle has a negative curvature in DFT, and was followed down on both sides. A lower path, or another reaction altogether, may exist. Any barrier between the gas and the path's start wasn't searched for in DFT.", "clusters": "A value “on a cluster” is the slab's in HSE06-D3(BJ), plus the named method's less HSE06-D3(BJ)'s on C3H18BN3Si2, which is cut from each structure around the reacting atoms, with H on its 5 cut bonds. A gas is its own cluster. Those runs are PySCF's, all-electron and scalar-relativistic (X2C), with density fitting and no counterpoise correction. The functionals are in x2c-TZVPPall with added diffuse functions, and the VV10 and rVV10 terms are evaluated on densities that were converged without them. CCSD(T) is on restricted Hartree–Fock orbitals in x2c-TZVPPall, with a frozen core, and without the empty natural orbitals that MP2 and HSE06 hardly fill. MP2 adds those orbitals and the step to x2c-QZVPPall with diffuse functions, without extrapolating. Whatever the cluster leaves out, such as most of a molecule's binding by dispersion, stays the hybrid's. As a test of the cut, the change from r²SCAN+rVV10 to HSE06-D3(BJ) in the barrier differs by 0.00 eV between cluster and slab, or 0% of that value. In six other cases, ωB97M-V's values on a cluster lay a mean 0.07 eV (6%) from its values on the whole slab in our DFT code, mostly binding more, and 0.19 eV (25%) for one adsorption.", "zero_point_terms": "They are harmonic, from the vibrations of 17 atoms at and around the reacting bonds, with all the others held. Each is for r²SCAN+rVV10's own states, and needn't suit a method whose value is between others. DFT's are from central differences of 0.03 Å, which soften the turning of an X–H, so that a free H₂'s or HF's reads up to about 200i cm⁻¹. "}, "known_errors": ["This sort of step missed our check against measurements. Against 4 measured apparent activation energies, of silanes with silica's OH and of water with Al–CH₃, with zero-point terms added, r²SCAN+rVV10 was off by 0.27 eV on average (31% of their mean size), and too low in 2. On the same structures the error was 0.26 eV (30%) in HSE06-D3(BJ), 0.28 eV (33%) in rev-vdW-DF2, 0.48 eV (56%) in RPBE. Of 5 differences over 0.3 eV between those cases, r²SCAN+rVV10 had the right sign in 3, and was off by 0.45 eV (55%) on average. One reference was measured in supercritical CO₂, and one is our slope through two measured rates. No barrier of a metal precursor, or on a nitride, was checked. As a rough test of energies, one molecule's ligand exchanges in r²SCAN+rVV10 released this share of a whole cycle's measured heat, which includes the film's condensation: 72% for Al₂O₃. These checks, and any counts of repeated searches, are from calculations in our DFT code, another code. On our DFT code's structures for 81 cases, VASP's barriers and energies differed from that code's by a mean 0.016 eV in r²SCAN+rVV10 (1.4% of their mean size), by 0.009 eV or less in HSE06-D3(BJ) and RPBE (under 1%), and by 0.031 eV in rev-vdW-DF2 (3%). In the 38 quickest of 64 cases that were repeated whole, r²SCAN+rVV10's values differed by a median 0.013 eV (1%). But three of those searches ended with another path or site, and had values up to fourfold, or 1.5 eV, apart.", "In 97 random steps of this kind, searched with one potential, a second search with twice the tries found a path more than 0.1 eV lower, or one with no barrier, in 16, where barriers averaged 0.9 eV. Three slower ones hadn't ended, and neither search can find a mechanism that wasn't among its routes.", "In our DFT code, a finer k-mesh moved barriers and reaction energies by under 0.01 eV on average (under 1%), and by 0.17 eV at most.", "Energies are electronic ones, extrapolated to no smearing, with no zero-point, thermal or entropy terms and no spin–orbit coupling. They hold for this slab and coverage, and the slab's size wasn't varied for this case."], "reacting_bonds": {"site_and_mechanism": "at an NH₂ bonded to one Si, with that group's own hydrogen", "bonds_to_form": ["H137–C165", "B160–N134"], "bonds_to_break": ["N134–H137", "B160–C165"]}, "outcome": "One saddle was found on the path.", "values": [{"quantity": "barrier", "definition": "The energy of the saddle less that of the adsorbed complex. The path itself starts 0.08 eV above the latter, and no barrier between those two was calculated.", "eV": {"r²SCAN+rVV10": 1.51, "CCSD(T) on a cluster": 1.7, "HSE06-D3(BJ)": 1.55, "rev-vdW-DF2": 1.46, "RPBE": 1.44, "ωB97M-V on a cluster": 1.66}, "agreement": "The slab's 3 methods with dispersion span 0.09 eV, or 6% of r²SCAN+rVV10's value.", "zero_point_term_to_add_eV": {"r²SCAN+rVV10": -0.1}}, {"quantity": "saddle's energy from the gas", "definition": "The energy of the saddle less that of the reactants apart. It's negative where the saddle lies below the gas's level.", "eV": {"r²SCAN+rVV10": 0.66, "CCSD(T) on a cluster": 0.74, "HSE06-D3(BJ)": 0.6, "rev-vdW-DF2": 0.64, "RPBE": 1.58, "ωB97M-V on a cluster": 0.77}, "agreement": "The slab's 3 methods with dispersion agree on the sign, and span 0.06 eV, or 9% of r²SCAN+rVV10's value. RPBE, without dispersion, has the same sign as r²SCAN+rVV10.", "zero_point_term_to_add_eV": {"r²SCAN+rVV10": 0.01}}, {"quantity": "reverse barrier", "definition": "The energy of the saddle less that of the path's end.", "eV": {"r²SCAN+rVV10": 2.19, "CCSD(T) on a cluster": 2.38, "HSE06-D3(BJ)": 2.19, "rev-vdW-DF2": 2.14, "RPBE": 2.42, "ωB97M-V on a cluster": 2.36}, "agreement": "The slab's 3 methods with dispersion span 0.05 eV, or 2% of r²SCAN+rVV10's value.", "zero_point_term_to_add_eV": {"r²SCAN+rVV10": -0.04}}, {"quantity": "largest rise", "definition": "Each method's own largest rise from one state to a later one, between the reactants and the products, among the states that it calculated. In r²SCAN+rVV10 it's from the adsorbed complex to the saddle.", "eV": {"r²SCAN+rVV10": 1.51, "CCSD(T) on a cluster": 1.7, "HSE06-D3(BJ)": 1.55, "rev-vdW-DF2": 1.46, "RPBE": 1.58, "ωB97M-V on a cluster": 1.66}, "agreement": "The slab's 3 methods with dispersion span 0.09 eV, or 6% of r²SCAN+rVV10's value.", "zero_point_term_to_add_eV": {"r²SCAN+rVV10": -0.1}}, {"quantity": "adsorption energy", "definition": "The energy of the adsorbed complex less that of the reactants apart. It's negative where the gas binds, before it reacts. Only places near the reacting sites were searched.", "eV": {"r²SCAN+rVV10": -0.85, "CCSD(T) on a cluster": -0.96, "HSE06-D3(BJ)": -0.96, "rev-vdW-DF2": -0.82, "RPBE": 0.14, "ωB97M-V on a cluster": -0.9}, "agreement": "The slab's 3 methods with dispersion agree on the sign, and span 0.14 eV, or 16% of r²SCAN+rVV10's value. RPBE, without dispersion, has the opposite sign to r²SCAN+rVV10.", "zero_point_term_to_add_eV": {"r²SCAN+rVV10": 0.11}}, {"quantity": "reaction energy", "definition": "The energy of the products apart less that of the reactants apart. It's negative where the step releases energy. The surface after was relaxed from this path's end, and may not be in its lowest form.", "eV": {"r²SCAN+rVV10": -1.4, "CCSD(T) on a cluster": -1.5, "HSE06-D3(BJ)": -1.46, "rev-vdW-DF2": -1.39, "RPBE": -0.96, "ωB97M-V on a cluster": -1.46}, "agreement": "The slab's 3 methods with dispersion agree on the sign, and span 0.07 eV, or 5% of r²SCAN+rVV10's value. RPBE, without dispersion, has the same sign as r²SCAN+rVV10.", "zero_point_term_to_add_eV": {"r²SCAN+rVV10": 0.03}}, {"quantity": "reaction energy before anything leaves", "definition": "The energy of the path's end less that of the reactants apart.", "eV": {"r²SCAN+rVV10": -1.53, "CCSD(T) on a cluster": -1.64, "HSE06-D3(BJ)": -1.59, "rev-vdW-DF2": -1.5, "RPBE": -0.84, "ωB97M-V on a cluster": -1.59}, "agreement": "The slab's 3 methods with dispersion agree on the sign, and span 0.09 eV, or 6% of r²SCAN+rVV10's value. RPBE, without dispersion, has the same sign as r²SCAN+rVV10.", "zero_point_term_to_add_eV": {"r²SCAN+rVV10": 0.04}}, {"quantity": "desorption energy of what leaves", "definition": "The energy of the products apart less that of the path's end. It includes the surface's relaxation afterwards, and no barrier to it was searched for.", "eV": {"r²SCAN+rVV10": 0.13, "CCSD(T) on a cluster": 0.14, "HSE06-D3(BJ)": 0.13, "rev-vdW-DF2": 0.11, "RPBE": -0.12, "ωB97M-V on a cluster": 0.13}, "agreement": "The slab's 3 methods with dispersion agree on the sign, and span 0.02 eV, or 15% of r²SCAN+rVV10's value. RPBE, without dispersion, has the opposite sign to r²SCAN+rVV10.", "zero_point_term_to_add_eV": {"r²SCAN+rVV10": -0.02}}], "rate_constants": {"about": "log₁₀ of rates in s⁻¹ over one saddle at one site, by harmonic transition-state theory. Each takes its method's energies, and r²SCAN+rVV10's quantum vibrations of the atoms that the zero-point terms cover, with those under 50 cm⁻¹ raised to that. The spread is that of the methods with dispersion. It isn't the whole error, since tunnelling, other paths, anharmonic motion and the other atoms' entropy are left out. None is given where a barrier is too low for the theory, or from a molecule that the method binds by under 3kT. They haven't been checked against measurements, and aren't rates of growth or etching.", "tables": [{"of": "From the gas over the saddle. It's for a free site and an ideal gas at 1 Torr, and holds while adsorbed molecules mostly desorb again. None is given where they would mostly fill the site.", "rates": [{"celsius": 100, "log10_per_second": {"r²SCAN+rVV10": -9.6, "CCSD(T) on a cluster": -10.7, "HSE06-D3(BJ)": -8.7, "rev-vdW-DF2": -9.3, "RPBE": -22.0, "ωB97M-V on a cluster": -11.0}, "spread_in_decades": 2.3}, {"celsius": 200, "log10_per_second": {"r²SCAN+rVV10": -7.7, "CCSD(T) on a cluster": -8.6, "HSE06-D3(BJ)": -7.0, "rev-vdW-DF2": -7.5, "RPBE": -17.5, "ωB97M-V on a cluster": -8.8}, "spread_in_decades": 1.8}, {"celsius": 300, "log10_per_second": {"r²SCAN+rVV10": -6.5, "CCSD(T) on a cluster": -7.2, "HSE06-D3(BJ)": -5.9, "rev-vdW-DF2": -6.3, "RPBE": -14.6, "ωB97M-V on a cluster": -7.4}, "spread_in_decades": 1.5}, {"celsius": 400, "log10_per_second": {"r²SCAN+rVV10": -5.6, "CCSD(T) on a cluster": -6.2, "HSE06-D3(BJ)": -5.1, "rev-vdW-DF2": -5.4, "RPBE": -12.5, "ωB97M-V on a cluster": -6.4}, "spread_in_decades": 1.3}]}, {"of": "From the adsorbed complex over the saddle. The molecule can desorb instead, so this doesn't rank gases by how readily they react. ", "rates": [{"celsius": 100, "log10_per_second": {"r²SCAN+rVV10": -5.8, "CCSD(T) on a cluster": -8.4, "HSE06-D3(BJ)": -6.4, "rev-vdW-DF2": -5.1, "RPBE": null, "ωB97M-V on a cluster": -7.8}, "spread_in_decades": 3.3}, {"celsius": 200, "log10_per_second": {"r²SCAN+rVV10": -1.7, "CCSD(T) on a cluster": -3.8, "HSE06-D3(BJ)": -2.2, "rev-vdW-DF2": -1.2, "RPBE": null, "ωB97M-V on a cluster": -3.3}, "spread_in_decades": 2.6}, {"celsius": 300, "log10_per_second": {"r²SCAN+rVV10": 0.9, "CCSD(T) on a cluster": -0.8, "HSE06-D3(BJ)": 0.6, "rev-vdW-DF2": 1.4, "RPBE": null, "ωB97M-V on a cluster": -0.4}, "spread_in_decades": 2.2}, {"celsius": 400, "log10_per_second": {"r²SCAN+rVV10": 2.8, "CCSD(T) on a cluster": 1.4, "HSE06-D3(BJ)": 2.5, "rev-vdW-DF2": 3.2, "RPBE": null, "ωB97M-V on a cluster": 1.7}, "spread_in_decades": 1.8}]}, {"of": "Backwards from the path's end over the saddle. The molecule can desorb instead, so this doesn't rank gases by how readily they react.", "rates": [{"celsius": 100, "log10_per_second": {"r²SCAN+rVV10": -19.2, "CCSD(T) on a cluster": -21.8, "HSE06-D3(BJ)": -19.2, "rev-vdW-DF2": -18.6, "RPBE": null, "ωB97M-V on a cluster": -21.5}, "spread_in_decades": 3.2}]}]}, "notes": ["A separate search over sites and conformers found no product of this equation alone that lies more than 0.05 eV below this path's.", "HSE06-D3(BJ)'s exact exchange is on VASP's coarser grid (PRECFOCK = Fast). "], "states": {"about": "All of these are r²SCAN+rVV10's, unless a key names another method. An atom's number is its place in the cell, and a bonded neighbour is any atom within about 1.3 times the sum of the covalent radii, which at a saddle can be a mere contact. Energies count from the surface before the step, with any arriving gas far away. An imaginary wavenumber is from DFT's curvature along a direction that the optimiser's model gave, so its size is roughly a lower limit. Stiff vibrations are the harmonic ones above 1300 cm⁻¹, of the atoms around the reacting bonds alone. A slab's gap and edges are those of the whole thin slab at its k-points, surface states and underside included, so they aren't the material's own. Where a molecule has no bound empty level, its LUMO is a state of its box. The dipole is the whole cell's, and is positive where its positive end is on top. Bader's charges are from VASP's smooth valence density, in basins that critic2 found, and in tests lay up to 0.23 e from those of our DFT code (about 6% of Si's, and 10% of H's). ", "in_order": [{"state": "the surface before the step", "is": "a minimum", "lengths_Å": {"N134–H137": 1.01}, "stiff_vibrations_per_cm": [1526, 3502, 3602], "bonded_neighbours_Å": {"N134": "H140 1.01, H137 1.01, Si86 1.73", "H137": "N134 1.01"}, "bader_charges_e": {"N134": -1.65, "H137": 0.41}, "gap_eV": {"r²SCAN+rVV10": 3.7, "HSE06-D3(BJ)": 4.14}, "band_edges_from_the_vacuum_eV": {"r²SCAN+rVV10": {"highest_filled": -4.24, "lowest_empty": -0.54}, "HSE06-D3(BJ)": {"highest_filled": -4.87, "lowest_empty": -0.73}}, "dipole_e_Å": 0.75}, {"state": "the arriving gas", "is": "a molecule of BC₃H₉", "lengths_Å": {"B160–C165": 1.57}, "bonded_neighbours_Å": {"B160": "C169 1.57, C165 1.57, C161 1.57", "C165": "H167 1.09, H168 1.10, H166 1.10, B160 1.57"}, "bader_charges_e": {"B160": 2.0, "C165": -0.59}, "homo_lumo_gap_eV": {"r²SCAN+rVV10": 6.68, "HSE06-D3(BJ)": 7.56}}, {"state": "the adsorbed complex", "is": "a minimum off the path, the lowest that was found with the gas whole, which may lie at another site", "energy_eV": -0.85, "lengths_Å": {"B160–C165": 1.61, "B160–N152": 1.69, "B160–H158": 2.16}, "bonded_neighbours_Å": {"N152": "H158 1.02, H155 1.03, B160 1.69, Si92 1.80", "H158": "N152 1.02", "B160": "C165 1.61, C169 1.62, C161 1.63, N152 1.69", "C165": "H168 1.10, H167 1.10, H166 1.10, B160 1.61"}, "bader_charges_e": {"N152": -1.68, "H158": 0.44, "B160": 2.01, "C165": -0.5, "sum over the atoms from the gas": -0.08}, "gap_eV": {"r²SCAN+rVV10": 4.1, "HSE06-D3(BJ)": 4.65}, "dipole_e_Å": 0.02, "other_bonds_since_the_reactants": "N152–B160 formed"}, {"state": "the path's start", "is": "a minimum", "energy_eV": -0.76, "lengths_Å": {"H137–C165": 2.4, "B160–N134": 1.72, "N134–H137": 1.02, "B160–C165": 1.62}}, {"state": "the saddle", "is": "a saddle", "energy_eV": 0.66, "lengths_Å": {"H137–C165": 1.38, "B160–N134": 1.6, "N134–H137": 1.33, "B160–C165": 1.89}, "angles_deg": {"N134–H137–C165": 156, "B160–C165–H137": 48, "H137–N134–B160": 57, "C165–B160–N134": 98}, "imaginary_wavenumber_per_cm": 1361, "bonded_neighbours_Å": {"N134": "H140 1.02, H137 1.33, B160 1.60, Si86 1.73", "H137": "N134 1.33, C165 1.38, B160 1.42", "B160": "H137 1.42, C169 1.59, C161 1.59, C165 1.89, N134 1.60", "C165": "H168 1.09, H167 1.10, H166 1.10, H137 1.38, B160 1.89"}, "bader_charges_e": {"N134": -1.88, "H137": 0.33, "B160": 2.03, "C165": -0.48}, "gap_eV": {"r²SCAN+rVV10": 3.9, "HSE06-D3(BJ)": 4.37}, "dipole_e_Å": 0.45}, {"state": "the path's end", "is": "a minimum", "energy_eV": -1.53, "lengths_Å": {"H137–C165": 1.09, "B160–N134": 1.41, "N134–H137": 3.75, "B160–C165": 4.03}, "bonded_neighbours_Å": {"N134": "H140 1.02, B160 1.41, Si86 1.74", "H137": "C165 1.09", "B160": "N134 1.41, C169 1.58, C161 1.58", "C165": "H168 1.09, H166 1.09, H137 1.09, H167 1.09"}, "bader_charges_e": {"N134": -2.0, "H137": 0.0, "B160": 2.06, "C165": -0.03}, "gap_eV": {"r²SCAN+rVV10": 3.86, "HSE06-D3(BJ)": 4.3}, "dipole_e_Å": 0.5}, {"state": "the surface after the step", "is": "a minimum", "lengths_Å": {"B160–N134": 1.41}, "bonded_neighbours_Å": {"N134": "H140 1.02, B160 1.41, Si86 1.74", "B160": "N134 1.41, C169 1.58, C161 1.58"}, "bader_charges_e": {"N134": -2.0, "B160": 2.06}, "gap_eV": {"r²SCAN+rVV10": 3.88, "HSE06-D3(BJ)": 4.32}, "band_edges_from_the_vacuum_eV": {"r²SCAN+rVV10": {"highest_filled": -4.55, "lowest_empty": -0.67}, "HSE06-D3(BJ)": {"highest_filled": -5.17, "lowest_empty": -0.85}}, "dipole_e_Å": 0.5}, {"state": "the leaving gas", "is": "a molecule of CH₄", "lengths_Å": {"H137–C165": 1.09}, "bonded_neighbours_Å": {"H137": "C165 1.09", "C165": "H137 1.09, H167 1.09, H166 1.09, H168 1.09"}, "bader_charges_e": {"H137": -0.02, "C165": 0.01}, "homo_lumo_gap_eV": {"r²SCAN+rVV10": 9.68, "HSE06-D3(BJ)": 10.15}}]}, "structures": {"about": "Positions in Å of the reacting groups and the atoms that hold them, with the vacuum along +z. The slab is periodic in its plane, so two bonded atoms may be printed a cell apart. The minima and saddles are r²SCAN+rVV10's.", "the path's start": "Si86 1.54 9.84 13.00; N134 2.04 8.85 14.41; H137 3.02 8.62 14.24; H140 1.59 7.94 14.24; B160 2.01 9.08 16.11; C161 1.30 7.74 16.67; H162 0.26 7.63 16.32; H163 1.26 7.75 17.76; H164 1.83 6.82 16.38; C165 3.58 9.16 16.52; H166 4.15 8.27 16.22; H167 4.10 10.03 16.08; H168 3.69 9.25 17.61; C169 1.21 10.42 16.51; H170 1.74 11.33 16.21; H171 1.12 10.47 17.60; H172 0.18 10.47 16.12", "the saddle": "Si86 1.52 9.82 13.04; N134 1.94 8.86 14.43; H137 3.02 8.94 15.20; H140 1.81 7.88 14.18; B160 1.86 9.04 16.02; C161 1.29 7.73 16.71; H162 0.23 7.60 16.43; H163 1.34 7.76 17.80; H164 1.81 6.82 16.38; C165 3.72 9.03 16.39; H166 4.34 8.15 16.16; H167 4.28 9.95 16.18; H168 3.52 9.01 17.47; C169 1.36 10.45 16.55; H170 1.92 11.29 16.12; H171 1.44 10.53 17.64; H172 0.30 10.59 16.30", "the path's end": "Si86 1.52 9.82 13.03; N134 1.95 8.88 14.43; H137 4.80 10.05 16.56; H140 1.94 7.89 14.16; B160 2.05 9.08 15.82; C161 2.32 7.82 16.75; H162 1.53 7.71 17.50; H163 3.25 7.95 17.32; H164 2.40 6.87 16.20; C165 5.59 10.37 17.25; H166 6.12 9.49 17.61; H167 6.28 11.03 16.72; H168 5.14 10.90 18.09; C169 1.86 10.49 16.51; H170 2.16 11.32 15.87; H171 2.37 10.57 17.47; H172 0.79 10.62 16.72"}, "run_times": ["search for the step's paths with the learned potential PET-MAD and D3(BJ) (172 atoms): 7,089 s on 16 vCPUs (AMD EPYC).", "first guesses at the step's saddles with the learned potential PET-MAD and D3(BJ) (172 atoms): 746 s on 16 vCPUs (AMD EPYC).", "searches for saddles and their ends with a learned potential, and not DFT, 3 runs (172 atoms): 19 to 359 s each on one shared H100.", "relaxations with a learned potential, and not DFT, 2 runs (167 to 172 atoms): 26 to 53 s each on one shared H100.", "checks of the proposed structures with the learned potential PET-MAD and D3(BJ), 2 runs (172 atoms): 56 to 441 s each on 8 vCPUs (AMD EPYC).", "search for the lowest product with the learned potential PET-MAD and D3(BJ) (172 atoms): 856 s on 16 vCPUs (Intel Xeon).", "single points of a molecule or a capped cluster in HSE06-D3(BJ), ωB97M-V, r²SCAN+rVV10, in a triple-zeta basis, in PySCF, 7 runs (5 to 27 atoms): 9 to 228 s each on 8 vCPUs (AMD EPYC, Intel Xeon).", "CCSD(T) of a molecule or a capped cluster in a triple-zeta basis, with MP2 in a quadruple-zeta one, in PySCF, 3 runs (5 to 14 atoms): 9 to 70 s each on 8 vCPUs (AMD EPYC, Intel Xeon).", "CCSD(T) of a molecule or a capped cluster in a triple-zeta basis, with MP2 in a quadruple-zeta one, in PySCF, 4 runs (22 to 27 atoms): 437 to 969 s each on 16 vCPUs (AMD EPYC, Intel Xeon)."]}